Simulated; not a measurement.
{"formula": "Ba4CePu3O12", "space_group": "Cm", "property": "orbital make-up of the electronic states", "method": {"name": "r²SCAN+U (U = 1 eV on Ce and 1 eV on Pu), with Löwdin's projections of the states", "program": "dft", "known_error": "We haven't tested it with a U on an f shell, and without a U another choice of orbitals often changes a share by 10 to 60% of itself, and typically moves a centre by 0.1 eV, or by 0.3 for an early metal's d and 0.7 for a metal's p."}, "notes": ["The DFT code projects the states on free atoms' orbitals, made orthogonal by Löwdin's method, and our own script averages over energy, so counts and shares are approximate.", "A shell's centre is the mean energy of the middle 80% of its filled states, over all its element's atoms, and its marks are the means around their 10% and 90% points. Its count includes its share of the bonds, so a formally empty shell has one too.", "What a shell has below the lowest energy that is counted, as in the 2s bands of N, O and F, is left out, so its count can be short.", "Energies are from the valence-band top, and states are counted down to −12 eV, or −17 for Ba 5p. A shell may have gaps between its marks, so its centre is a mean and needn't be a level. Weight in a distant band can pull a mark far out, and the centre too.", "The U lowers the filled states of the shell that it acts on and raises the empty ones, so these figures depend on its size.", "In reality the 5f states of Pu are much changed by spin–orbit coupling and by correlation, which are left out, so their figures are only a rough guide.", "The shares of the highest filled and the lowest empty state are means over any states that are degenerate with them. Those within 0.3 eV can differ, since a flatter band nearby can outweigh that state.", "The rest of the states lies in shells that aren't named, such as most elements' outer s, or in no orbital, as between the atoms. Most metals' empty p shells aren't projected on, so their neighbours' counts and shares take in part of that weight.", "The empty d shell of Ba is projected on for the shares, and not for the counts.", "The d shells of Ba, Ce and Pu are wide enough to take in part of the neighbours' states, so their weight in the filled states can be too high.", "These states are calculated without spin–orbit coupling, which would split Ba 5p and Ce 4f.", "The remaining notes are on the crystal's structure and ground state.", "The crystal's structure is within 0.1 Å of space group C2/m.", "In our tests on UO₂, CeO₂ and CeF₃, the gap in r²SCAN+U was about 1 to 3 eV too narrow (against the measured gaps in Chen and Kaltsoyannis, J. Phys. Chem. C 126, 11426, 2022; Lukens et al., Chemical Science, 2023; and Itoh et al., Journal of Luminescence, 2009).", "With spin–orbit coupling a gap in r²SCAN+U is usually too narrow, so it needn't be nearer the real one than the gap without.", "r²SCAN+U can choose the wrong magnetic order, or give one to a crystal that really has none."], "caution": "The crystal's structure or ground state is in some doubt; see the notes after the results.", "structure": {"cell": {"a": 8.78, "b": 12.476, "c": 7.617, "beta": 125.05}, "sites": [["Ba", "2a", 0, 0, 0], ["Ba", "2a", 0.4942, 0, 0.9998], ["Ba", "4b", 0.2446, 0.2501, 0.5004], ["Ce", "2a", 0.495, 0, 0.5006], ["Pu", "2a", 0.9943, 0, 0.4993], ["Pu", "4b", 0.2447, 0.2503, 0.0001], ["O", "2a", 0.2084, 0, 0.43], ["O", "2a", 0.7806, 0, 0.5698], ["O", "4b", 0.0781, 0.3727, 0.7478], ["O", "4b", 0.1581, 0.1253, 0.7491], ["O", "4b", 0.3301, 0.374, 0.2523], ["O", "4b", 0.4089, 0.1266, 0.2506], ["O", "4b", 0.4943, 0.2836, 0.9995]], "relaxed_in": "r²SCAN+U (U = 1 eV on Ce and 1 eV on Pu)", "starting_structure": "a calculated one from the Alexandria database"}, "values": {"filled_shells": {"Ba 5p": {"electrons_per_atom": 5.9, "centre_eV": -12.33, "lower_mark_eV": -12.6, "upper_mark_eV": -11.6}, "Ce 5d": {"electrons_per_atom": 1.5, "centre_eV": -3.65, "lower_mark_eV": -4.4, "upper_mark_eV": -2.4}, "Ce 4f": {"electrons_per_atom": 0.9, "centre_eV": -2.34, "lower_mark_eV": -3.3, "upper_mark_eV": -1.0}, "Pu 6d": {"electrons_per_atom": 1.5, "centre_eV": -3.65, "lower_mark_eV": -4.4, "upper_mark_eV": -2.7}, "Pu 5f": {"electrons_per_atom": 4.8, "centre_eV": -1.46, "lower_mark_eV": -3.3, "upper_mark_eV": -0.3}, "O 2p": {"electrons_per_atom": 4.9, "centre_eV": -2.87, "lower_mark_eV": -4.1, "upper_mark_eV": -1.7}}, "shares_within_0.3_eV_of_the_valence_band_top_percent": {"Pu 5f": 71, "O 2p": 24, "Ce 4f": 1, "Ba 5d": 1, "the rest": 3}, "shares_within_0.3_eV_of_the_conduction_band_bottom_percent": {"Ce 4f": 69, "Pu 5f": 27, "O 2p": 2, "Ba 5d": 1, "the rest": 1}, "shares_of_the_highest_filled_state_percent": {"Pu 5f": 71, "O 2p": 25, "Ce 4f": 1, "the rest": 3}, "shares_of_the_lowest_empty_state_percent": {"Ce 4f": 95, "Pu 5f": 3, "Ba 5d": 1}, "other_spins_edge_below_the_valence_band_top_eV": 1.45, "other_spins_edge_above_the_conduction_band_bottom_eV": 0.02, "top_and_bottom_have_opposite_spins": false}, "ground_state": {"method": "r²SCAN+U", "program": "dft", "energy_above_hull_meV_per_atom": 17, "magnetic_order": "ferromagnetic"}, "notes_on_the_results": {"notes": ["The highest energy at which Ba 5p holds most of the states is −11.98 eV, and the next band begins 7.30 eV above that.", "The remaining notes are on the crystal's structure and ground state.", "The crystal's relaxation began in space group Im-3m with 20 atoms in the primitive cell, and didn't keep that symmetry.", "The ground state's moments on plutonium are the spins alone, without the orbital moments that spin–orbit coupling brings. The real moments on plutonium, and their order, may be quite different, or they may vanish.", "The electrons with a U may settle in several states, and this is the lowest that a search found in this cell. An order of f orbitals can distort a crystal far more here than it really does."]}, "run_times": {"this_property": ["r²SCAN+U single point with density of states, 2 runs (40 atoms, 48 k-points, 320-point k-mesh for the density of states, spin-polarised): 29 to 30 min each on 16 vCPUs (Intel Xeon).", "Of these, the runs added for the analysis of the shells (methods run: r²SCAN+U) used 7.7 vCPU-hours.", "Of these, the runs added for the analysis of the band edges (methods run: r²SCAN+U) used 7.9 vCPU-hours.", "A calculation may also rest on runs that weren't added for it."]}}